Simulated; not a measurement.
{"formula": "CoGaWO6", "space_group": "P4_2nm", "property": "spin–orbit splittings at the band edges", "method": {"name": "r²SCAN with spin–orbit coupling", "program": "dft", "known_error": "In our tests on 11 semiconductors with no atom heavier than tellurium, r²SCAN's split-off energies were typically 5% under the measured ones (in Carrier and Wei, arXiv:cond-mat/0403409), while its gaps are usually too narrow, and its spin splittings have had only one test against measurement (Sakano et al., arXiv:1205.3005)."}, "notes": ["The bands, and so the gap, were made self-consistent with spin–orbit coupling, with no atom moved.", "The remaining notes are on the crystal's structure and ground state.", "In a compound of low-spin Fe, Co or Ni without moments, the gap in r²SCAN+U can be too wide as well as too narrow."], "caution": "Some of these results are doubtful; see the notes after them.", "structure": {"cell": {"a": 4.521, "c": 8.777}, "sites": [["Co", "2a", 0, 0, 0], ["Ga", "2a", 0, 0, 0.3291], ["W", "2a", 0, 0, 0.6642], ["O", "4c", 0.1926, 0.1926, 0.831], ["O", "4c", 0.1968, 0.1968, 0.1618], ["O", "4c", 0.2015, 0.2015, 0.5051]], "relaxed_in": "r²SCAN+U (U = 2.3 eV on Co and 3 eV on W)", "starting_structure": "a calculated one from the Alexandria database"}, "values": {"r²SCAN_gap_without_the_coupling_eV": 1.0, "r²SCAN_gap_with_the_coupling_eV": 1.0, "valence_top_at": "A", "conduction_bottom_at": "Γ", "valence_spin_splitting_meV": 0, "valence_spin_splitting_coefficient_α_eV_Å": "under 0.05", "conduction_spin_splitting_meV": 0, "conduction_spin_splitting_coefficient_α_eV_Å": 0.06}, "ground_state": {"method": "r²SCAN+U", "program": "dft", "energy_above_hull_meV_per_atom": 58, "magnetic_order": "none"}, "notes_on_the_results": {"notes": ["r²SCAN's gap with the coupling, 1.00 eV, is well under HSE06's with spin–orbit coupling, 2.87, which can make the spin splittings many times too large.", "Without the coupling, neither edge is a threefold level that lies clear of the other bands, so no split-off energy is given.", "Spins at the valence edge: the band's two branches lie within 1 meV of each other. Near A they have no splitting that is linear in k, or one with a coefficient under 0.05 eV Å. The fit gives about 0.031, which is too small to be resolved here.", "Spins at the conduction edge: the band's two branches lie within 1 meV of each other. Near Γ they part by 2αk, with a linear coefficient α of 0.06 eV Å across [0 0 1] and next to nothing along it. The spins circle round the point at right angles to k, in Rashba's pattern. Their component along any one axis makes up at most 50% of their squared length, with each direction of k weighted by its splitting squared. Rashba's pattern makes up 100% of the spins' squared length, with the same weights."]}, "run_times": {"this_property": ["r²SCAN single point, 2 runs (18 atoms): 10 s (75 k-points) and 17 s (192 k-points) on 4 vCPUs (Intel Xeon).", "r²SCAN single point with band energies, 2 runs (18 atoms, 75 k-points): 15 s (bands at 13 k-points) and 31 s (bands at 59 k-points) on 4 vCPUs (Intel Xeon).", "r²SCAN+SOC single point with band energies (18 atoms, 75 k-points, with a search for the band edges over many further k-points): 42 s on 16 vCPUs (Intel Xeon).", "Together these used 16 vCPU-minutes."]}}